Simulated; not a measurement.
{"formula": "Y2HgI2", "space_group": "R-3m", "property": "relaxed structure and formation energy", "method": {"name": "r²SCAN+rVV10", "program": "our DFT code", "known_error": "On layered crystals in our tests, it missed measured formation enthalpies by 0.08 eV per atom and volumes by 1.9% on average. Its competing phases and elements may have used any of our builds. Put on one zero, their energies agreed within 0.13 meV per atom in nine of ten, but about one magnetic run in fifty ended in another state."}, "notes": ["A learned potential took the relaxation's first steps, and DFT finished it. No distortion of lower symmetry was looked for, except any that an order of spins or orbitals brings, so the crystal may be unstable against one.", "The values with spin–orbit coupling rest on a further run, with no atom moved. All the others leave it out. In our tests on six compounds, our DFT code and VASP differed by 0.01 eV per atom on average in the coupling's effect on the formation energy.", "The hull is built from a list of measured and predicted phases of these elements, in the same method. Most of those were relaxed by a learned potential and then loosely by DFT, which in a few left the potential's cell as it was.", "In our tests the cohesive energies of 22 transition metals missed by 0.4 eV per atom on average, and a compound carries its elements' errors in proportion.", "The states at the Fermi level are averaged over about 0.1 eV.", "Our list of phases has no other structure of this formula, so none was compared."], "values": {"formation_energy_eV_per_atom": -1.142, "energy_above_hull_meV_per_atom": 1, "cohesive_energy_eV_per_atom": 3.61, "band_gap_eV": 0.0, "states_at_fermi_level_per_eV_per_atom": 0.27, "unenhanced_sommerfeld_coefficient_mJ_per_K2_per_mol_of_atoms": 0.63, "density_g_per_cm3": 6.39, "volume_Å3_per_atom": 32.87, "magnetic_order": "none", "formation_energy_with_spin_orbit_eV_per_atom": -1.17, "band_gap_with_spin_orbit_eV": 0.0, "states_at_fermi_level_with_spin_orbit_per_eV_per_atom": 0.3, "dimensions_of_bonding": 2, "is_polar": false, "nearest_neighbours_Å": {"Y–Hg": 3.02, "Y–I": 3.12}, "neighbours": {"Y": "3 Hg at 3.02 Å and 3 I at 3.12 Å", "Hg": "6 Y at 3.02 Å [octahedron, angles 86 to 94°]", "I": "3 Y at 3.12 Å"}, "lowest_mixture_of_other_formulas": [{"formula": "YI2", "space_group": "R3m", "share_of_atoms": 0.6, "formation_energy_eV_per_atom": -1.493, "structure_is_from": "Alexandria"}, {"formula": "YHg", "space_group": "Pm-3m", "share_of_atoms": 0.4, "formation_energy_eV_per_atom": -0.616, "structure_is_from": "the Materials Project"}], "energy_above_that_mixture_meV_per_atom": 1}, "structure": {"cell": {"a": 4.102, "c": 33.827}, "sites": [["Y", "6c", 0, 0, 0.3886], ["Hg", "3a", 0, 0, 0], ["I", "6c", 0, 0, 0.2179]], "relaxed_in": "r²SCAN+rVV10", "before_relaxation": {"source": "a calculated one from the Alexandria database", "space_group": "R-3m", "cell": {"a": 4.133, "c": 36.06}, "sites": [["Y", "6c", 0, 0, 0.3863], ["Hg", "3a", 0, 0, 0], ["I", "6c", 0, 0, 0.2238]]}}, "notes_on_the_results": {"notes": ["Through its 3 I, Y shares corners with 6 Y (Y–I–Y 82°). That count leaves out Hg.", "The strongest bonds, judged by their lengths, form layers, and the shortest contact between those is I–I at 4.20 Å.", "The formation energy is relative to hcp Y (ferromagnetic in r²SCAN+rVV10, unlike the real metal; the moments lower that metal by about 40 meV per Y atom), solid Hg and solid I₂.", "No lower state came from starting with parallel spins.", "Its electrons could fill whole bands, but these overlap the next by at least 1.64 eV."]}, "run_times": {"relaxation_and_ground_state": ["The learned potential PET-MAD, first guess at the structure, which DFT may not use (5 atoms): 11 s on 4 vCPUs (AMD EPYC).", "Our DFT code, r²SCAN+rVV10 single point, 4 runs (5 atoms): from 10 s (64 k-points, spin-polarised) to 18 s (242 k-points, spin-polarised, light settings) on 4 vCPUs (Intel Xeon), summing to 49 s.", "Our DFT code, r²SCAN+rVV10 relaxation, 2 runs (5 atoms): 6 s (675 k-points, 3 steps) and 11 s (338 k-points, 6 steps) on 16 vCPUs (Intel Xeon).", "Our DFT code, r²SCAN+rVV10 single point with band energies (5 atoms, 338 k-points, bands at 140 k-points): 21 s on 4 vCPUs (Intel Xeon).", "Our DFT code, r²SCAN+rVV10 single point with density of states (5 atoms, 121 k-points, 968-point k-mesh for the density of states): 15 s on 4 vCPUs (Intel Xeon).", "Our DFT code, r²SCAN+rVV10+SOC single point with density of states (5 atoms, 121 k-points, 968-point k-mesh for the density of states): 12 s on 16 vCPUs (Intel Xeon).", "Together these used 14 vCPU-minutes."]}}